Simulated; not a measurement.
{"formula": "KZnIn6", "space_group": "P4/mmm", "property": "orbital make-up of the electronic states", "method": {"name": "r²SCAN, with Löwdin's projections of the states", "program": "our DFT code", "known_error": "In our tests on 61 crystals, our DFT code and VASP agreed within 0.05 eV on a centre and 1 point on a share nine times in ten, but another choice of orbitals often changes a share by 10 to 60% of itself, and typically moves a centre by 0.1 eV, or by 0.3 for an early metal's d and 0.7 for a metal's p."}, "notes": ["Our DFT code projects the states on free atoms' orbitals, made orthogonal by Löwdin's method, and our own script averages over energy, so counts and shares are approximate.", "A shell's centre is the mean energy of the middle 80% of its filled states, over all its element's atoms, and its marks are the means around their 10% and 90% points. Its count includes its share of the bonds, so a formally empty shell has one too.", "In our tests against measurement (in arXiv:1505.05245 and arXiv:2007.11150), r²SCAN put the d states of Zn and Cd 1.6 to 3.2 eV too high.", "Energies are from the Fermi level, and states are counted down to −17 eV. A shell may have gaps between its marks, so its centre is a mean and needn't be a level. Weight in a distant band can pull a mark far out, and the centre too.", "Densities of states are of both spins, and are converged to about 5%, except beside narrow peaks and in dips. Those at the Fermi level are averaged over about 0.1 eV, so beside a steep edge they take in its tail.", "The empty d shell of K isn't projected on, though those of Ca, Sr and Ba are. So the other atoms' figures take in part of that weight, and can read up to about a fifth higher than they would beside one of those three.", "The rest of the states lies in shells that aren't named, such as most elements' outer s, or in no orbital, as between the atoms. Most metals' empty p shells aren't projected on, so their neighbours' counts and shares take in part of that weight.", "These states are calculated without spin–orbit coupling, which would split In 5p."], "values": {"filled_shells": {"K 3p": {"electrons_per_atom": 6.0, "centre_eV": -15.22, "lower_mark_eV": -15.3, "upper_mark_eV": -15.1}, "Zn 3d": {"electrons_per_atom": 10.0, "centre_eV": -7.72, "lower_mark_eV": -7.9, "upper_mark_eV": -7.5}, "In 5s": {"electrons_per_atom": 1.2, "centre_eV": -5.57, "lower_mark_eV": -8.5, "upper_mark_eV": -2.0}, "In 5p": {"electrons_per_atom": 2.1, "centre_eV": -3.02, "lower_mark_eV": -7.3, "upper_mark_eV": -0.7}}, "states_at_the_fermi_level_per_eV_per_atom": 0.23, "mean_states_per_eV_per_atom_in_ranges_from_the_fermi_level": {"−1.5 to 0 eV": 0.37, "−0.3 to 0 eV": 0.19, "0 to 0.3 eV": 0.3, "0 to 1.5 eV": 0.38}, "shares_at_the_fermi_level_percent": {"In 5p": 77, "In 5s": 14, "the rest": 8}, "states_at_the_fermi_level_per_eV_per_atom_of_its_element": {"Zn 3d": 0.004, "In 5s": 0.043, "In 5p": 0.24}}, "structure": {"cell": {"a": 4.97, "c": 8.995}, "sites": [["K", "1a", 0, 0, 0], ["Zn", "1b", 0, 0, 0.5], ["In", "2h", 0.5, 0.5, 0.1575], ["In", "4i", 0, 0.5, 0.3336]], "relaxed_in": "r²SCAN", "starting_structure": "a calculated one from the Alexandria database"}, "ground_state": {"method": "r²SCAN", "program": "our DFT code", "energy_above_hull_meV_per_atom": 3, "magnetic_order": "none"}, "notes_on_the_results": {"notes": ["Within 1.5 eV of the Fermi level the density of states, per eV and atom and averaged over about 0.1 eV, is highest (0.57) at +1.10 eV. Within 1.5 eV of the Fermi level it is lowest (0.17) at −0.15 eV."]}, "run_times": {"this_property": ["Our DFT code, r²SCAN single point with density of states (8 atoms, 196 k-points, 1,352-point k-mesh for the density of states): 23 s on 16 vCPUs (Intel Xeon)."]}}